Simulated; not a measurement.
{"formula": "Bi2CuPdO6", "space_group": "P2_1/c", "property": "relaxed structure and formation energy", "method": {"name": "r²SCAN", "program": "dft", "known_error": "On oxides and halides in our tests, it missed measured formation enthalpies by 0.07 eV per atom and volumes by 1% on average. Its competing phases and elements may have used any of our builds. Put on one zero, their energies agreed within 0.13 meV per atom in nine of ten, but about one magnetic run in fifty ended in another state."}, "notes": ["A learned potential took the relaxation's first steps, and DFT finished it. No distortion of lower symmetry was looked for, except any that an order of spins or orbitals brings, so the crystal may be unstable against one.", "The values with spin–orbit coupling rest on a further run, with no atom moved and the spins started along c. All the others leave it out. In our tests on four compounds of Pb, formation energies lay 0.12 eV per atom below measured enthalpies on average without the coupling, and 0.03 below with it.", "The hull is built from a list of measured and predicted phases of these elements, in the same method. Most of those were relaxed by a learned potential and then loosely by DFT, which in a few left the potential's cell as it was.", "In our tests the cohesive energies of 22 transition metals missed by 0.4 eV per atom on average, and a compound carries its elements' errors in proportion.", "Without spin–orbit coupling, which lowers free atoms of Tl, Pb, Bi and Po, the cohesive energy is too high.", "A label such as O1 counts that element's sites, in the structure's order.", "Our list of phases has no other structure of this formula, so none was compared.", "r²SCAN binds monovalent Cu in oxides too weakly against divalent Cu and the metal, by about 0.1 eV for each Cu atom in our test against measurement. So it makes Cu₂O unstable against CuO and Cu, though the real one is stable.", "Its gap is called direct or indirect in the zone of the magnetic cell, which is twice as large as the crystal's primitive cell and folds its bands.", "r²SCAN can choose the wrong magnetic order, or give one to a crystal that really has none."], "caution": "Some of these results are doubtful; see the notes after them.", "values": {"formation_energy_eV_per_atom": -0.919, "energy_above_hull_meV_per_atom": 60, "cohesive_energy_eV_per_atom": 3.88, "band_gap_eV": 0.39, "gap_is_direct": false, "least_direct_gap_eV": 0.61, "density_g_per_cm3": 8.97, "volume_Å3_per_atom": 12.66, "magnetic_order": "antiferromagnetic", "kind_of_order_is_decided_in_this_method": true, "net_moment_μB_per_formula_unit": 0.0, "formation_energy_with_spin_orbit_eV_per_atom": -0.828, "band_gap_with_spin_orbit_eV": 0.37, "dimensions_of_bonding": 3, "is_polar": false, "nearest_neighbours_Å": {"Cu–O": 1.94, "Pd–O": 2.01, "Bi–O": 2.28}, "neighbours": {"Bi": "6 O at 2.28 to 2.64 Å", "Cu": "6 O (2 at 1.94, 2 at 1.99 and 2 at 2.42 Å) [CuO₆ octahedron, uneven bonds, angles 79 to 101°]", "Pd": "6 O (2 at 2.01, 2 at 2.03 and 2 at 2.05 Å) [PdO₆ octahedron, angles 84 to 96°]", "O1": "1 Cu at 1.94 Å, 1 Pd at 2.03 Å (Cu–O–Pd 150°) and 2 Bi at 2.34 and 2.42 Å", "O2": "1 Cu at 1.99 Å, 1 Pd at 2.05 Å (Cu–O–Pd 144°) and 2 Bi at 2.33 and 2.64 Å", "O3": "1 Pd at 2.01 Å, 2 Bi at 2.28 and 2.32 Å and 1 Cu at 2.42 Å"}, "shortest_distances_of_other_pairs_Å": {"Bi–Cu": 3.06, "Bi–Pd": 3.27, "Bi–Bi": 3.81, "Cu–Pd": 3.84}, "lowest_mixture_of_other_formulas": [{"formula": "Bi3Pd3O11", "space_group": "Pn-3", "share_of_atoms": 0.453, "formation_energy_eV_per_atom": -0.884, "structure_is_by_analogy": true}, {"formula": "Bi2CuO4", "space_group": "P4/ncc", "share_of_atoms": 0.373, "formation_energy_eV_per_atom": -1.162, "structure_is_from": "the Materials Project"}, {"formula": "BiCu2O4", "space_group": "I4_1/a", "share_of_atoms": 0.093, "formation_energy_eV_per_atom": -0.937, "structure_is_from": "our own calculations"}, {"formula": "CuPdO2", "space_group": "Pmna", "share_of_atoms": 0.08, "formation_energy_eV_per_atom": -0.711, "structure_is_from": "the Materials Project"}], "energy_above_that_mixture_meV_per_atom": 60}, "structure": {"cell": {"a": 5.393, "b": 5.467, "c": 10.169, "beta": 122.34}, "sites": [["Bi", "4e", 0.213, 0.0578, 0.7185], ["Cu", "2a", 0, 0, 0], ["Pd", "2d", 0.5, 0, 0.5], ["O", "4e", 0.1668, 0.1917, 0.4879], ["O", "4e", 0.2135, 0.7131, 0.4338], ["O", "4e", 0.3641, 0.0459, 0.2752]], "relaxed_in": "r²SCAN", "before_relaxation": {"source": "a calculated one from the Alexandria database", "space_group": "P2_1/c", "cell": {"a": 5.46, "b": 5.501, "c": 10.299, "beta": 121.57}, "sites": [["Bi", "4e", 0.2087, 0.0536, 0.717], ["Cu", "2a", 0, 0, 0], ["Pd", "2d", 0.5, 0, 0.5], ["O", "4e", 0.1583, 0.193, 0.4854], ["O", "4e", 0.2088, 0.7073, 0.4276], ["O", "4e", 0.377, 0.0531, 0.2784]]}}, "notes_on_the_results": {"notes": ["Through its 6 O, Bi shares a face with 1 Cu, edges with 1 Bi and 2 Pd, and corners with 4 Bi (Bi–O–Bi 101 to 117°), 3 Cu and 2 Pd. Through its 6 O, Cu shares faces with 2 Bi, and corners with 6 Bi and 6 Pd. Through its 6 O, Pd shares edges with 4 Bi, and corners with 4 Bi and 6 Cu.", "The formation energy is relative to rhombohedral Bi, fcc Cu, fcc Pd (ferromagnetic in r²SCAN, unlike the real metal; the moments lower that metal by about 10 meV per Pd atom) and O₂ molecules.", "Spin–orbit coupling changes the gap by at most a third, and on average narrows the direct gaps by under a third of the least one, so the bands are taken not to be inverted by it. Its band edges weren't searched for again with spin–orbit coupling, so its gap with that may be too wide.", "Without a U, the gap in r²SCAN of a compound with moments on an open d shell can be several times too narrow."]}, "run_times": {"relaxation_and_ground_state": ["The learned potential PET-MAD, first guess at the structure, which DFT may not use (20 atoms): 14 s on 4 vCPUs (AMD EPYC).", "r²SCAN single point, 2 runs (20 atoms): 31 s (36 k-points, spin-polarised) and 33 s (72 k-points, light settings) on 4 vCPUs (Intel Xeon).", "r²SCAN single point, 14 runs (spin-polarised): from 12 s (20 atoms, 96 k-points, light settings) to 1.7 min (40 atoms, 48 k-points, light settings) on 16 vCPUs (Intel Xeon), summing to 10 min.", "r²SCAN relaxation, 2 runs (spin-polarised): 77 s (40 atoms, 48 k-points, 6 steps) and 2.4 min (20 atoms, 150 k-points, 8 steps) on 16 vCPUs (Intel Xeon).", "r²SCAN single point with band energies, 3 runs (40 atoms, spin-polarised): from 48 s (32 k-points, bands at 14 k-points) to 1.7 min (100 k-points, bands at 32 k-points) on 16 vCPUs, summing to 4.0 min.", "r²SCAN+SOC single point with band energies (40 atoms, 32 k-points, bands at 14 k-points): 3.0 min on 16 vCPUs (Intel Xeon).", "Together these used 5.7 vCPU-hours."]}}